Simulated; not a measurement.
{"formula": "CsBiCuCl6", "space_group": "C2", "property": "band gap", "method": {"name": "HSE06, without phonons or spin–orbit coupling, but for the values that name the coupling", "program": "dft", "known_error": "In our tests on 44 magnetic insulators of 3d metals, HSE06 missed the measured gap, mostly an edge of absorption, by 0.7 eV on average, and was usually too wide."}, "notes": ["The least direct gap is taken within one spin.", "HSE06's band edges were sought on its k-mesh, at points where the ground state's bands lie at or near their edges, and where its own levels pointed to a narrower gap. So a place that symmetry doesn't fix is usually taken from those bands, and is only rough.", "Excitations within a partly filled d shell can absorb light far below this gap.", "That is with the moments along c, and is only an estimate, since a magnet's band edges may be other states in the two methods.", "Coordinates of k are in the reciprocal axes of the conventional cell.", "The remaining notes are on the crystal's structure and ground state.", "r²SCAN binds monovalent Cu in halides too weakly against divalent Cu and the metal, by 0.3 to 0.5 eV for each Cu atom in our tests against measurement. So it makes the real CuCl, CuBr and CuI unstable, and halides with less Cu too stable.", "r²SCAN+rVV10 can choose the wrong magnetic order, or give one to a crystal that really has none."], "caution": "The crystal's structure or ground state is in some doubt; see the notes after the results.", "structure": {"cell": {"a": 7.058, "b": 11.02, "c": 7.665, "beta": 96.38}, "sites": [["Cs", "2a", 0, 0, 0], ["Bi", "2b", 0, 0.6447, 0.5], ["Cu", "2b", 0, 0.2945, 0.5], ["Cl", "4c", 0.1317, 0.4388, 0.689], ["Cl", "4c", 0.196, 0.7813, 0.7368], ["Cl", "4c", 0.173, 0.1483, 0.6623]], "relaxed_in": "r²SCAN+rVV10", "starting_structure": "a calculated one from the Alexandria database"}, "values": {"band_gap_eV": 2.53, "gap_type": "indirect", "valence_top_at": "zone-boundary point k = (0, 1, 0)", "conduction_bottom_at": "zone-boundary point k = (0, 1, 0.5)", "least_direct_gap_eV": 2.57, "least_direct_gap_at": "near k = (0, 0.6, 0.5)", "band_gap_with_spin_orbit_eV": 2.51, "sizes_of_the_largest_moments_within_atomic_spheres_μB": {"Cu": 0.67}}, "ground_state": {"method": "r²SCAN+rVV10", "program": "dft", "energy_above_hull_meV_per_atom": 62, "band_gap_eV": 1.26, "band_gap_with_spin_orbit_eV": 1.24, "magnetic_order": "ferromagnetic", "kind_of_order_is_decided_in_this_method": false}, "notes_on_the_results": {"notes": ["Both edges belong to the minority spin.", "The gap with spin–orbit coupling is HSE06's, less the 0.02 eV that the coupling takes from the gap in r²SCAN+rVV10 on this structure.", "The remaining notes are on the crystal's structure and ground state.", "The magnetic order is undecided, since the lowest states are too close to rank with confidence.", "The gap depends on the order: in r²SCAN+rVV10 and on the same k-points, another state, with opposed spins and no net moment, has a gap that is 0.06 eV wider."]}, "run_times": {"this_property": ["HSE06 single point with band energies (9 atoms, 24 k-points, bands at 5 k-points, spin-polarised): 18 s on 16 vCPUs (AMD EPYC)."]}}